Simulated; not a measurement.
{"formula": "Mg3CdTe4", "space_group": "P-43m", "property": "a dopant's or impurity's charge states, levels and formation energy", "of": {"defect": "As on Mg's site"}, "series": ["Guests on Mg's site in Mg3CdTe4 (P-43m)", "As on Mg's site in different crystals"], "results": {"r²SCAN+rVV10": {"method": {"name": "r²SCAN+rVV10 supercell at one k-point, searched from several starting structures in PBEsol, corrected for its size, and set against HSE06's band edges, with the energies of the states that are stable or nearly so from a larger supercell of 96 atoms", "program": "VASP 6.6.1 for the supercells and the alignment of the band edges, and our DFT code for the host's permittivities, gap in HSE06 and competing phases, with our own scripts for the search, the relaxations and the size correction", "known_error": "As it's run here, against 16 measured levels of s and p elements on a site (12 in Si or Ge), this method was 0.09 eV off on average, or 7% of the gap (34% at worst), where guessing mid-gap is 31% off. That passed our mark. It gave no value for 2 more. The tests of the method as it's run here weren't blind: the calculation, and our rules for which values count, were refined after results on those cases had been seen, though nothing was fitted to them. Formation energies were checked only for 8 interstitial 3d metals in Si, and were 0.43 eV (16%) from measured ones on average, and mostly too low.", "formation_energies": "They are VASP's, all shifted by under 0.01 eV, which is our DFT code's difference from it on single points at a charge of +1, each with its own elements. That is because VASP's PAW files here are lighter."}, "values": {"host_band_gap_in_HSE06_eV": 2.75, "stable_charges": [1, 0, -1, -2], "further_charges_may_be_stable": true, "transition_levels": [{"charges": "+1/0", "above_valence_band_eV": 1.66, "below_conduction_band_eV": 1.1}, {"charges": "0/-1", "above_valence_band_eV": 2.11, "below_conduction_band_eV": 0.64}, {"charges": "-1/-2", "above_valence_band_eV": 2.69, "below_conduction_band_eV": 0.06}], "formation_energy_with_fermi_level_at_valence_band_top_eV": {"+1": 0.1, "0": 1.76, "-1": 3.87, "-2": 6.56, "-3": 9.56}, "formation_energy_with_fermi_level_in_mid_gap_eV": 1.47, "growth_for_these_energies": {"favours_the_defect": "most", "chemical_potentials_from_elements_at_0_K_eV": {"As": 0.0, "Mg": -1.96}, "in_equilibrium_with": ["elemental As", "solid MgTe₂ from the Materials Project", "solid MgTe from the Materials Project"]}, "unpaired_electrons": {"+1": 0, "0": 1, "-1": 0, "-2": 1}, "capture_of_a_carrier": {"charge_before": 0, "captures": "hole", "zero_phonon_line_eV": 1.66, "relaxation_energy_eV": 0.84, "mean_phonon_energy_meV": 15, "huang_rhys_factor": 56.3, "classical_barrier_to_nonradiative_capture_eV": 0.2, "emission_peak_if_radiative_eV": 0.82, "emission_width_at_300_K_eV": 0.5}}, "bader_charges": {"method": "Bader's partition of r²SCAN+rVV10's density in our DFT code, on VASP's structures and spins, in units of e. They are usually much smaller than formal charges.", "by_the_cell's_charge": {"+2": {"guest": 0.23, "atom_that_it_replaces": 1.6, "nearest_neighbours": [{"element": "Te", "count": 4, "mean_charge": -0.73, "in_the_perfect_crystal": -1.36}]}, "+1": {"guest": 0.31, "atom_that_it_replaces": 1.6, "nearest_neighbours": [{"element": "Te", "count": 4, "mean_charge": -0.89, "in_the_perfect_crystal": -1.36}]}, "0": {"guest": 0.17, "atom_that_it_replaces": 1.6, "nearest_neighbours": [{"element": "Te", "count": 4, "mean_charge": -1.0, "in_the_perfect_crystal": -1.36}]}, "−1": {"guest": -0.22, "atom_that_it_replaces": 1.6, "nearest_neighbours": [{"element": "Mg", "count": 2, "mean_charge": 1.61, "in_the_perfect_crystal": 1.6}, {"element": "Te", "count": 3, "mean_charge": -1.02, "in_the_perfect_crystal": -1.36}]}, "−2": {"guest": -0.71, "atom_that_it_replaces": 1.6, "nearest_neighbours": [{"element": "Mg", "count": 2, "mean_charge": 1.61, "in_the_perfect_crystal": 1.6}, {"element": "Te", "count": 2, "mean_charge": -1.02, "in_the_perfect_crystal": -1.36}]}}}, "second_code": {"method": "Our DFT code repeated the stable states in r²SCAN+rVV10 as single points on VASP's structures and spins, with its own PAW files and its own energies of the elements. It then searched each for a lower electronic state, with the spin free and the atoms held. The structures, the band edges, any change in a larger supercell and any hydrogen-like estimate are taken from the first calculation, so those aren't checked.", "levels_above_valence_band": {"(+1/0)": {"VASP_eV": 1.66, "dft_eV": 1.67, "difference_as_percent_of_the_gap": 0.3}, "(0/−1)": {"VASP_eV": 2.11, "dft_eV": 2.11, "difference_as_percent_of_the_gap": -0.1}, "(−1/−2)": {"VASP_eV": 2.69, "dft_eV": 2.69, "difference_as_percent_of_the_gap": -0.2}}, "formation_energy_from_the_elements_in_mid_gap": {"VASP_eV": 3.44, "dft_eV": 3.44, "difference_as_percent": 0.1}, "search_by_charge": {"+2": "It found no state more than 0.05 eV lower.", "+1": "It found no state more than 0.05 eV lower.", "0": "It found no state more than 0.05 eV lower.", "−1": "It found no state more than 0.05 eV lower.", "−2": "It found no state more than 0.05 eV lower."}}, "g0w0": {"method": "Our DFT code ran G₀W₀ from r²SCAN, without spin–orbit coupling, on the host's own cell, with a k-mesh of 3×3×3, and on the defect's closed shells, with the supercell's 48 sites and one k-point. A closed shell's quasiparticle gives the level with the atoms held, and our own code corrects that for the cell's size, taking its charge as a point. VASP's energy of the relaxation that follows is added where an electron leaves, and subtracted where one arrives. A level that takes several electrons at once is the mean of its steps. These levels weren't converged in the cell's size or checked against measurements, and a d or f level can depend strongly on the functional from which G₀W₀ starts.", "host's_gap_eV": 3.29, "levels": {"(+1/0)": {"r²SCAN+rVV10's_level_as_percent_of_HSE06's_gap": 60, "G₀W₀'s_level_above_its_valence_band_eV": 2.04, "as_percent_of_its_gap": 62, "steps": [{"from_charge": 1, "to_charge": 0, "G₀W₀'s_level_with_the_atoms_held_eV": 2.8, "r²SCAN+rVV10's_relaxation_energy_eV": 0.76, "change_in_a_larger_supercell_eV": -0.01}]}, "(0/−1)": {"r²SCAN+rVV10's_level_as_percent_of_HSE06's_gap": 77, "G₀W₀'s_level_above_its_valence_band_eV": 2.44, "as_percent_of_its_gap": 74, "steps": [{"from_charge": -1, "to_charge": 0, "G₀W₀'s_level_with_the_atoms_held_eV": 1.98, "r²SCAN+rVV10's_relaxation_energy_eV": 0.45, "change_in_a_larger_supercell_eV": 0.02}]}, "(−1/−2)": {"r²SCAN+rVV10's_level_as_percent_of_HSE06's_gap": 98, "G₀W₀'s_level_above_its_valence_band_eV": 3.19, "as_percent_of_its_gap": 97, "steps": [{"from_charge": -1, "to_charge": -2, "G₀W₀'s_level_with_the_atoms_held_eV": 4.12, "r²SCAN+rVV10's_relaxation_energy_eV": 0.97, "change_in_a_larger_supercell_eV": 0.04}]}}}}, "HSE06": {"method": {"name": "HSE06 supercell at one k-point, with the atoms relaxed from where r²SCAN+rVV10 left them after a search in PBEsol, and corrected for its size, with r²SCAN+rVV10's changes of energy in a larger supercell of 96 atoms", "program": "Our DFT code, after the semilocal runs in VASP 6.6.1, with our own scripts for the search, the relaxations and the size correction", "known_error": "As it's run here, against 18 measured levels of s and p elements on a site (13 in Si or Ge), this method was 0.08 eV off on average, or 9% of the gap (36% at worst), and mostly too high, where guessing mid-gap is 32% off. That passed our mark. The tests of the method as it's run here weren't blind: the calculation, and our rules for which values count, were refined after results on those cases had been seen, though nothing was fitted to them."}, "values": {"host_band_gap_eV": 2.75, "stable_charges": [1, 0, -1, -2], "further_charges_may_be_stable": true, "transition_levels": [{"charges": "+1/0", "above_valence_band_eV": 1.65, "below_conduction_band_eV": 1.1}, {"charges": "0/-1", "above_valence_band_eV": 2.05, "below_conduction_band_eV": 0.7}, {"charges": "-1/-2", "above_valence_band_eV": 2.73, "below_conduction_band_eV": 0.02}], "capture_of_a_carrier": {"charge_before": 0, "captures": "hole", "zero_phonon_line_eV": 1.65, "relaxation_energy_eV": 0.87, "mean_phonon_energy_meV": 16, "huang_rhys_factor": 53.6, "classical_barrier_to_nonradiative_capture_eV": 0.18, "emission_peak_if_radiative_eV": 0.78, "emission_width_at_300_K_eV": 0.51}}, "second_code": {"method": "For a random sample, VASP repeated this study in HSE06 with its own PAW files, from the same structures of r²SCAN's, which it relaxed. It shares the host's gap, the step from the supercell's k-point to the valence-band top, the permittivity and r²SCAN's changes in a larger supercell. It tried only the spins that r²SCAN had, and made no search for a lower state.", "levels_above_valence_band": {"(+1/0)": {"dft_eV": 1.65, "VASP_eV": 1.65, "difference_as_percent_of_the_gap": 0.1}, "(0/−1)": {"dft_eV": 2.06, "VASP_eV": 2.07, "difference_as_percent_of_the_gap": 0.4}, "(−1/−2)": {"dft_eV": 2.73, "VASP_eV": 2.75, "difference_as_percent_of_the_gap": 0.5}}, "formation_energy_from_the_elements_in_mid_gap": {"dft_eV": 3.48, "VASP_eV": 3.46, "difference_as_percent": -0.4}}}, "DD-RSH-CAM": {"method": {"name": "DD-RSH-CAM supercell at one k-point, with the atoms relaxed from where r²SCAN+rVV10 left them after a search in PBEsol, and corrected for its size, with r²SCAN+rVV10's changes of energy in a larger supercell of 96 atoms", "program": "Our DFT code, after the semilocal runs in VASP 6.6.1, with our own scripts for the search, the relaxations and the size correction", "known_error": "As it's run here, against 16 measured levels of s and p elements on a site (13 in Si or Ge), this method was 0.10 eV off on average, or 10% of the gap (42% at worst), and mostly too high, where guessing mid-gap is 31% off. That passed our mark. It gave no value for 2 more. The tests of the method as it's run here weren't blind: the calculation, and our rules for which values count, were refined after results on those cases had been seen, though nothing was fitted to them."}, "values": {"host_band_gap_eV": 3.36, "stable_charges": [1, 0, -1, -2, -3], "further_charges_may_be_stable": true, "transition_levels": [{"charges": "+1/0", "above_valence_band_eV": 1.92, "below_conduction_band_eV": 1.43}, {"charges": "0/-1", "above_valence_band_eV": 2.38, "below_conduction_band_eV": 0.98}, {"charges": "-1/-2", "above_valence_band_eV": 3.05, "below_conduction_band_eV": 0.3}, {"charges": "-2/-3", "above_valence_band_eV": 3.32, "below_conduction_band_eV": 0.04}], "capture_of_a_carrier": {"charge_before": 0, "captures": "hole", "zero_phonon_line_eV": 1.92, "relaxation_energy_eV": 0.91, "mean_phonon_energy_meV": 16, "huang_rhys_factor": 55.4, "classical_barrier_to_nonradiative_capture_eV": 0.28, "emission_peak_if_radiative_eV": 1.01, "emission_width_at_300_K_eV": 0.52}}, "second_code": {"method": "For a random sample, VASP repeated this study in DD-RSH-CAM with its own PAW files, from the same structures of r²SCAN's, which it relaxed. It shares the host's gap, the step from the supercell's k-point to the valence-band top, the permittivity and r²SCAN's changes in a larger supercell. It tried only the spins that r²SCAN had, and made no search for a lower state.", "levels_above_valence_band": {"(+1/0)": {"dft_eV": 1.92, "VASP_eV": 1.89, "difference_as_percent_of_the_gap": -0.9}, "(0/−1)": {"dft_eV": 2.38, "VASP_eV": 2.39, "difference_as_percent_of_the_gap": 0.4}, "(−1/−2)": {"dft_eV": 3.05, "VASP_eV": 3.04, "difference_as_percent_of_the_gap": -0.2}, "(−2/−3)": {"dft_eV": 3.31, "VASP_eV": 3.29, "difference_as_percent_of_the_gap": -0.7}}}}}, "agreement": "The functionals r²SCAN+rVV10, HSE06 and DD-RSH-CAM agree that this defect can turn positive (a donor level) or negative (an acceptor level), but not on its charges: in r²SCAN+rVV10 and HSE06 it is stable at a charge of +1, 0, −1 and −2; in DD-RSH-CAM at +1, 0, −1, −2 and −3. A level counts here however deep it is, and needn't dope the crystal. Further charges may be stable in each. Of the levels that can be compared, (−1/−2) differs most: r²SCAN+rVV10, HSE06 and DD-RSH-CAM put it 98%, 99% and 91% of the way up their gaps, and differ by 8% of the gap. These results aren't independent: the hybrids start from r²SCAN+rVV10's structures and spins, or from each other's, and try no other charge, and r²SCAN+rVV10 takes HSE06's band edges.", "formation_energy_from_the_elements_in_mid_gap": {"about": "The guest comes from its element at 0 K, and any atom that it replaces returns to its own, so no compound limits their chemical potentials. The Fermi level is in the middle of HSE06's gap, and each method has its own lowest charge there. The elements have r²SCAN's structures and magnetic orders in each method, but for weak moments and moves worth under 0.05 eV, and any change that r²SCAN found in a larger supercell is added in each. Unless it's noted otherwise, the r²SCAN and rev-vdW-DF2 values are VASP's, shifted by our DFT code's difference from it on single points in r²SCAN. The HSE06 value comes from the same code and supercells as its levels, with no dispersion forces. The rev-vdW-DF2 value comes from single points in VASP on r²SCAN's structures and spins, at each charge within 0.5 eV of the lowest in r²SCAN. HSE06's and rev-vdW-DF2's formation energies haven't been checked against measurements.", "r²SCAN+rVV10": {"program": "VASP, shifted towards our DFT code", "charge": 1, "energy_eV": 3.44}, "HSE06": {"program": "our DFT code", "charge": 1, "energy_eV": 3.48, "by_charge_with_fermi_level_at_valence_band_top_eV": {"+1": 2.1, "0": 3.75, "−1": 5.81, "−2": 8.54}}, "rev-vdW-DF2": {"program": "VASP, shifted towards our DFT code", "charge": 1, "energy_eV": 2.96}, "agreement": {"on_the_sign": "they agree", "spread_eV": 0.52, "spread_as_percent_of_the_mean_size": 16}}, "explaining_quantities": {"about": "These are for the first supercell, and the charges that came out stable, except those whose energy is only an estimate. Each functional relaxes from the last one's structure, and stops once it's predicted to gain under 8 meV more (16 in r²SCAN, after its first step), so distances may be a few hundredths of an Å off its own minimum, or still the last one's. One k-point can split bonds that should be equal, by as much as 6% for a soft centre in a narrow gap, and so a splitting of that size doesn't show a real distortion. A guest's move off its site may be false too. Orbitals are Kohn–Sham ones at the supercell's one k-point, which misses the band edges, and count from that functional's own valence-band top with no correction for the cell's charge, so they aren't transition levels. The nearest atoms needn't all be bonded.", "host_band_edges_on_r²SCAN+rVV10's_structure_with_the_mean_potentials_aligned": {"r²SCAN+rVV10": {"valence_band_top_eV": 0.0, "conduction_band_bottom_eV": 2.4}, "HSE06": {"valence_band_top_eV": -0.29, "conduction_band_bottom_eV": 2.46}}, "host_static_permittivity_in_r²SCAN_principal_values": [7.9, 7.9, 7.9], "r²SCAN+rVV10": {"moments_and_shares": "within VASP's atomic spheres", "nearest_atoms_of_the_replaced_atom_Å": {"Te": [2.79, 2.78, 2.79, 2.79]}, "by_charge": {"+2": {"is_settled": false, "no_atom_moved_in_this_functional": true, "nearest_atoms_Å": {"Te": [2.73, 2.73, 2.73, 2.73]}, "guest_off_its_site_Å": 0.01, "largest_move_of_a_host_atom_Å": 0.13, "the_cell's_moment_μB": 1, "moment_on_the_guest_μB": 0.05, "highest_filled_orbital": {"eV": -0.07, "percent_on_the_guest": 15}, "lowest_empty_orbital": {"eV": 0.31, "percent_on_the_guest": 16}}, "+1": {"no_atom_moved_in_this_functional": true, "nearest_atoms_Å": {"Te": [2.79, 2.79, 2.79, 2.8]}, "guest_off_its_site_Å": 0.02, "largest_move_of_a_host_atom_Å": 0.08, "the_cell's_moment_μB": 0, "highest_filled_orbital": {"eV": 0.24, "percent_on_the_guest": 15}, "lowest_empty_orbital": {"eV": 2.13, "percent_on_the_guest": 42}}, "0": {"nearest_atoms_Å": {"Te": [2.8, 2.81, 2.83, 3.28]}, "guest_off_its_site_Å": 0.67, "largest_move_of_a_host_atom_Å": 0.2, "the_cell's_moment_μB": 1, "moment_on_the_guest_μB": 0.33, "highest_filled_orbital": {"eV": 0.96, "percent_on_the_guest": 47}, "lowest_empty_orbital": {"eV": 2.0, "percent_on_the_guest": 57}}, "-1": {"nearest_atoms_Å": {"Te": [2.81, 2.85, 2.85], "Mg": [3.3, 3.35]}, "guest_off_its_site_Å": 1.16, "largest_move_of_a_host_atom_Å": 0.34, "the_cell's_moment_μB": 0, "highest_filled_orbital": {"eV": 1.44, "percent_on_the_guest": 53}, "lowest_empty_orbital": {"eV": 2.75, "percent_on_the_guest": 38}}, "-2": {"nearest_atoms_Å": {"Te": [2.66, 3.15], "Mg": [2.72, 2.74]}, "guest_off_its_site_Å": 2.08, "largest_move_of_a_host_atom_Å": 1.31, "the_cell's_moment_μB": 1, "moment_on_the_guest_μB": 0.33, "highest_filled_orbital": {"eV": 1.1, "percent_on_the_guest": 45}, "lowest_empty_orbital": {"eV": 2.04, "percent_on_the_guest": 54}}}}, "HSE06": {"moments_and_shares": "Hirshfeld's and Voronoi's, in our DFT code", "nearest_atoms_of_the_replaced_atom_Å": {"Te": [2.79, 2.78, 2.79, 2.79]}, "by_charge": {"+2": {"is_settled": false, "nearest_atoms_Å": {"Te": [2.71, 2.71, 2.72, 2.72]}, "guest_off_its_site_Å": 0.01, "largest_move_of_a_host_atom_Å": 0.14, "the_cell's_moment_μB": 1, "moment_on_the_guest_μB": 0.05, "highest_filled_orbital": {"eV": 0.11, "percent_on_the_guest": 11}, "lowest_empty_orbital": {"eV": 0.79, "percent_on_the_guest": 12}}, "+1": {"no_atom_moved_in_this_functional": true, "nearest_atoms_Å": {"Te": [2.79, 2.79, 2.79, 2.8]}, "guest_off_its_site_Å": 0.02, "largest_move_of_a_host_atom_Å": 0.08, "the_cell's_moment_μB": 0, "highest_filled_orbital": {"eV": 0.35, "percent_on_the_guest": 11}, "lowest_empty_orbital": {"eV": 2.58, "percent_on_the_guest": 36}}, "0": {"nearest_atoms_Å": {"Te": [2.78, 2.79, 2.8, 3.26]}, "guest_off_its_site_Å": 0.64, "largest_move_of_a_host_atom_Å": 0.17, "the_cell's_moment_μB": 1, "moment_on_the_guest_μB": 0.59, "highest_filled_orbital": {"eV": 0.98, "percent_on_the_guest": 41}, "lowest_empty_orbital": {"eV": 2.44, "percent_on_the_guest": 51}}, "-1": {"nearest_atoms_Å": {"Te": [2.8, 2.83, 2.83], "Mg": [3.35, 3.4]}, "guest_off_its_site_Å": 1.1, "largest_move_of_a_host_atom_Å": 0.33, "the_cell's_moment_μB": 0, "highest_filled_orbital": {"eV": 1.42, "percent_on_the_guest": 47}, "lowest_empty_orbital": {"eV": 3.26, "percent_on_the_guest": 31}}, "-2": {"nearest_atoms_Å": {"Te": [2.65, 3.17], "Mg": [2.72, 2.75]}, "guest_off_its_site_Å": 2.08, "largest_move_of_a_host_atom_Å": 1.33, "the_cell's_moment_μB": 1, "moment_on_the_guest_μB": 0.62, "highest_filled_orbital": {"eV": 1.09, "percent_on_the_guest": 40}, "lowest_empty_orbital": {"eV": 2.48, "percent_on_the_guest": 50}}}}, "DD-RSH-CAM": {"moments_and_shares": "Hirshfeld's and Voronoi's, in our DFT code", "nearest_atoms_of_the_replaced_atom_Å": {"Te": [2.78, 2.78, 2.78, 2.78]}, "by_charge": {"+2": {"is_settled": false, "nearest_atoms_Å": {"Te": [2.7, 2.7, 2.71, 2.71]}, "guest_off_its_site_Å": 0.01, "largest_move_of_a_host_atom_Å": 0.14, "the_cell's_moment_μB": 1, "moment_on_the_guest_μB": 0.05, "highest_filled_orbital": {"eV": 0.19, "percent_on_the_guest": 12}, "lowest_empty_orbital": {"eV": 1.36, "percent_on_the_guest": 12}}, "+1": {"no_atom_moved_in_this_functional": true, "nearest_atoms_Å": {"Te": [2.79, 2.79, 2.79, 2.8]}, "guest_off_its_site_Å": 0.02, "largest_move_of_a_host_atom_Å": 0.08, "the_cell's_moment_μB": 0, "highest_filled_orbital": {"eV": 0.43, "percent_on_the_guest": 11}, "lowest_empty_orbital": {"eV": 3.14, "percent_on_the_guest": 36}}, "0": {"nearest_atoms_Å": {"Te": [2.78, 2.79, 2.8, 3.27]}, "guest_off_its_site_Å": 0.64, "largest_move_of_a_host_atom_Å": 0.17, "the_cell's_moment_μB": 1, "moment_on_the_guest_μB": 0.6, "highest_filled_orbital": {"eV": 0.96, "percent_on_the_guest": 40}, "lowest_empty_orbital": {"eV": 3.0, "percent_on_the_guest": 51}}, "-1": {"nearest_atoms_Å": {"Te": [2.8, 2.82, 2.83], "Mg": [3.35, 3.41]}, "guest_off_its_site_Å": 1.09, "largest_move_of_a_host_atom_Å": 0.33, "the_cell's_moment_μB": 0, "highest_filled_orbital": {"eV": 1.47, "percent_on_the_guest": 46}, "lowest_empty_orbital": {"eV": 3.85, "percent_on_the_guest": 32}}, "-2": {"nearest_atoms_Å": {"Te": [2.64, 3.17], "Mg": [2.72, 2.75]}, "guest_off_its_site_Å": 2.08, "largest_move_of_a_host_atom_Å": 1.33, "the_cell's_moment_μB": 1, "moment_on_the_guest_μB": 0.64, "highest_filled_orbital": {"eV": 1.14, "percent_on_the_guest": 40}, "lowest_empty_orbital": {"eV": 3.08, "percent_on_the_guest": 50}}, "-3": {"nearest_atoms_Å": {"Mg": [2.56, 2.57], "Te": [2.67, 3.32]}, "guest_off_its_site_Å": 2.14, "largest_move_of_a_host_atom_Å": 1.61, "the_cell's_moment_μB": 0, "highest_filled_orbital": {"eV": 1.83, "percent_on_the_guest": 48}, "lowest_empty_orbital": {"eV": 4.26, "percent_on_the_guest": 1}}}}}, "structure": {"host": {"relaxed_in": "r²SCAN+rVV10", "relaxed_by": "our DFT code", "cell": {"a": 6.458}, "sites": [["Mg", "3c", 0, 0.5, 0.5], ["Cd", "1a", 0, 0, 0], ["Te", "4e", 0.2529, 0.2529, 0.2529]], "starting_structure": "an ordered model of a disordered alloy, made by putting other elements into a structure from the Materials Project or the Crystallography Open Database and relaxing it with the learned potential PET-OMat"}, "defect_in_r²SCAN+rVV10": {"supercell_vectors_Å": [[6.458, -6.458, 6.458], [6.458, -6.458, -6.458], [6.458, 12.917, 0.0]], "the_16_nearest_atoms_from_the_guest_by_charge_Å": {"+2, not settled": [["Te", 1.58, 1.57, 1.57], ["Te", -1.57, -1.57, 1.58], ["Te", -1.57, 1.59, -1.57], ["Te", 1.58, -1.58, -1.57], ["Mg", -3.24, -0.1, -3.22], ["Mg", 3.25, 0.09, -3.22], ["Mg", 3.24, -3.26, 0.08], ["Mg", -3.25, -3.25, -0.08], ["Mg", -3.27, 0.07, 3.24], ["Mg", 3.27, -0.07, 3.24], ["Mg", 3.27, 3.24, -0.08], ["Mg", -3.25, 3.26, 0.08], ["Cd", 0.13, 3.27, -3.26], ["Cd", -0.08, 3.28, 3.26], ["Cd", -0.12, -3.28, -3.26], ["Cd", 0.09, -3.3, 3.26]], "+1": [["Te", -1.63, 1.61, -1.59], ["Te", 1.61, 1.61, 1.61], ["Te", -1.63, -1.59, 1.62], ["Te", 1.63, -1.62, -1.61], ["Mg", 3.24, 0.06, -3.23], ["Mg", -3.25, -0.05, -3.22], ["Mg", 3.23, -3.24, 0.06], ["Mg", 3.23, -0.03, 3.25], ["Mg", 3.23, 3.26, -0.03], ["Mg", -3.26, -3.23, -0.03], ["Mg", -3.25, 3.24, 0.05], ["Cd", 0.06, 3.27, -3.24], ["Cd", -0.07, -3.26, -3.25], ["Cd", 0.04, -3.26, 3.26], ["Mg", -3.27, 0.04, 3.25], ["Cd", -0.07, 3.27, 3.26]], "0": [["Te", 2.12, -1.29, -1.31], ["Te", -1.29, 2.1, -1.34], ["Te", -1.31, -1.34, 2.12], ["Te", 1.92, 1.88, 1.89], ["Mg", -2.83, 0.35, -2.87], ["Mg", -2.84, -2.88, 0.38], ["Cd", 0.42, -2.91, -2.9], ["Mg", -2.82, 3.64, 0.42], ["Mg", -2.83, 0.41, 3.67], ["Mg", 3.65, -2.86, 0.43], ["Mg", 3.67, 0.45, -2.86], ["Cd", 0.47, -2.91, 3.69], ["Cd", 0.47, 3.71, -2.9], ["Te", -4.41, -1.23, -1.22], ["Te", -1.22, -4.48, -1.21], ["Te", -1.22, -1.23, -4.48]], "-1": [["Te", 2.37, -1.07, -1.07], ["Te", -0.91, 2.45, -1.14], ["Te", -0.86, -1.15, 2.46], ["Mg", -2.22, -2.4, 0.44], ["Mg", -2.24, 0.45, -2.45], ["Te", 2.31, 2.11, 2.07], ["Cd", 0.87, -2.74, -2.76], ["Te", -4.11, -1.02, -1.04], ["Te", -0.78, -4.27, -1.04], ["Te", -0.79, -1.04, -4.31], ["Mg", -2.39, 0.65, 3.9], ["Mg", -2.38, 3.94, 0.65], ["Mg", 3.96, -2.61, 0.66], ["Mg", 3.99, 0.65, -2.58], ["Cd", 1.0, -2.73, 3.9], ["Cd", 0.87, 3.97, -2.71]], "-2": [["Te", 0.02, -1.88, 1.88], ["Mg", -1.19, -2.36, -0.64], ["Mg", -1.11, 0.64, 2.42], ["Te", 0.34, 2.21, -2.22], ["Te", -2.94, 2.25, 1.02], ["Te", -3.0, -0.97, -2.29], ["Mg", -1.2, 3.77, -0.58], ["Te", 3.38, -0.84, -2.04], ["Mg", -1.24, 0.63, -3.8], ["Te", 3.37, 2.08, 0.85], ["Mg", -4.5, 0.49, -0.46], ["Te", 0.25, -4.18, -2.21], ["Te", 0.31, 2.24, 4.23], ["Cd", 2.35, -2.93, 2.98], ["Cd", 2.01, -2.52, -3.75], ["Cd", 2.05, 3.8, 2.57]]}}}, "notes": {"on all the methods": ["Charges from +3 to −3 were calculated, in a supercell of 48 atoms whose images lie 11.2 Å apart. There, at one mean-value k-point, away from Γ, VASP relaxed 81 defect structures with PBEsol, and then, with r²SCAN+rVV10, the best at each charge that the defect held. A relaxation stops, often at its first step in the second functional, once it is predicted to gain under 4 meV more in the first or 8 meV in the second (16 after its first step), and that gain is counted. One that runs out of steps may have up to 50 meV left. The size correction (after Kumagai and Oba) uses a static permittivity of 7.9. Of the structures in PBEsol, 44 began from random distortions, at charges of +3, +2, +1, 0, −1, −2 and −3. Where PBEsol left other forms near the best there, the lowest few were relaxed in r²SCAN+rVV10 too. Last, twelve in PBEsol began from the best structure of a nearby charge. That stage found no clearly lower state that is counted.", "At a charge of −2 it has moved so far that it is really an interstitial beside a vacancy.", "Only the nearest neighbours are listed, so longer bonds may be left out.", "Every value leaves out spin–orbit coupling, which in r²SCAN+rVV10 narrows the host's gap by 0.26 eV (11%).", "The host was relaxed with its symmetry kept. On a coarser k-mesh that both codes took, VASP's gap with the supercell's PAW files differs from our DFT code's in HSE06 by −0.081 eV (−3.0%), and in DD-RSH-CAM by −0.085 eV (−2.5%). The conduction-band bottom is set by our DFT code's gap, so depths below it from VASP's cells would change by as much against VASP's own.", "DD-RSH-CAM's share of exact exchange comes from the electronic permittivity in r²SCAN, and wasn't made self-consistent. Fitted to the screening in the random-phase approximation on r²SCAN's bands, its inverse range is 1.11 Å⁻¹.", "The search can still miss a lower structure. In 91 settled defects of a random sample, twelve further random starting structures at each charge that they held lowered the least energy at some Fermi level by over 0.1 eV in 11, in r²SCAN's first supercell. The median of those falls was 0.4 eV (17% of the gap), and the largest 1.9 eV. Counting unstable charges too, 27 of 424 states fell by over 0.1 eV. This record's values include no such further random structures.", "To scale any error here, 0.1 eV is 3.6% of this crystal's gap in HSE06. The tests and other runs of ours that the methods' notes cite mostly used earlier builds of the programs."], "on r²SCAN+rVV10": ["Aligned by the mean electrostatic potential, HSE06's valence-band top lies 0.29 eV below r²SCAN+rVV10's, and its conduction-band bottom 0.06 eV above r²SCAN+rVV10's, whose gap is 2.40 eV with the supercell's settings. Unless it is said below, a deep level stays put while those edges move, so its depth changes by that edge's shift.", "With r²SCAN+rVV10, VASP also relaxed the states that are stable or nearly so in a larger supercell, of 96 atoms whose images lie 15.8 Å apart, and corrected them likewise. That changed their energies by −0.03 eV at +2, −0.02 eV at +1, −0.03 eV at 0, −0.01 eV at −1, +0.03 eV at −2 and +0.14 eV at −3. The results include those changes, while the structures and the relaxation that follows a capture are the first cell's. Any other charge takes the change of the nearest one that was repeated. Counting from the valence-band top, the first cell alone gave (+2/+1) at 0.08 eV; (+1/0) at 1.67 eV; (0/−1) at 2.09 eV; (−1/−2) at 2.66 eV. Not all of that is settled.", "At a charge of +2, with one unpaired electron and 76% of the atoms' spin on four Te, it has 4 Te at 2.73 Å, where Mg had 4 Te at 2.79 Å. At a charge of +1, it has 4 Te at 2.80 Å, where Mg had 4 Te at 2.79 Å. At a charge of 0, with one unpaired electron and 67% of the atoms' spin on one As, it has 4 Te at 2.80 to 3.28 Å, where Mg had 4 Te at 2.79 Å, and lies 0.7 Å off the site. At a charge of −1, it has 3 Te at 2.81 to 2.85 Å and 2 Mg at 3.30 to 3.35 Å, where Mg had 4 Te at 2.79 Å (of which 1 Te is now 3.75 Å away), and lies 1.2 Å off the site. At a charge of −2, with one unpaired electron and 66% of the atoms' spin on one As, it has 2 Te at 2.66 to 3.15 Å and 2 Mg at 2.73 Å, where Mg had 4 Te at 2.79 Å (of which 2 Te are now 4.05 Å away), and lies 2.1 Å off the site, and one Te atom has moved 1.3 Å away from the defect's site.", "These energies put the crystal 1 meV per atom above its competing phases of other formulas, which is within the functional's error, so it is taken as level with them, which narrows the chemical potentials' range or fixes them.", "At a charge of 0 the defect can capture a hole from the valence-band top, which frees 1.66 eV. The atoms then move, by 7.5 amu^½ Å in mass-weighted distance, and give 0.84 eV to phonons, so the emission peaks at 0.82 eV. Of that relaxation, 0.07 eV is the correction for the cell's size, mostly for the ions' polarisation beyond it. The motion and its forces are only those within the cell. By the forces that set off that motion, the phonons' mean energy is 15 meV, and so the Huang–Rhys factor is 56. That makes the band 0.26 eV wide at half its height in the cold, and 0.50 eV at 300 K. The two states' parabolas cross 0.20 eV up, which is the classical barrier to capture without light. Any error in HSE06's gap passes into these energies. Stiff modes rule the phonons' mean energy, so the Huang–Rhys factor is a lower bound. In our tests of an earlier version of this method in GaN, emission peaks were 0.15 to 0.9 eV too low, or 4 to 26% of its gap.", "That near the conduction-band bottom, and at so high a charge, (−1/−2) may not lie in the gap at all, given the error of the correction for the cell's size.", "At a charge of +2 the last hole lies on the host, is repelled by the defect, and is bound by less than the valence-band top moves from r²SCAN to HSE06, so that charge isn't counted. Whether a charge more positive than +1 is stable isn't known, since that turns on an energy that this method can't give.", "These numbers aren't settled, and are only for information. With the Fermi level at the valence-band top, the formation energy came out at 0.49 eV at a charge of +3 and 0.01 eV at +2. Counted from the valence-band top, the runs put the level (+2/+1) at 0.09 eV.", "The size correction reaches 1.6 eV in the first supercell, so the energy at a charge of −3 is less sure. HSE06 often makes so wide a gap too narrow, by a few tenths of an eV or, in the widest, by over 2 eV, so levels may lie further from one edge or both than is given, and one just inside the true gap may be missed. The edges' error also passes into the formation energies of charged states, and of those with a shallow or localised carrier.", "The chemical potentials rest on energies at 0 K in r²SCAN+rVV10, by our DFT code, of the elements, the host and any competing phases, each relaxed within its symmetry and searched for lower magnetic states in small cells. Those phases were picked from lists of known and predicted crystals by earlier calculations and learned potentials' estimates, so one may have been missed. Unmeasured cells that seem to be only the host with a little of the guest weren't counted."], "on HSE06": ["Our DFT code then relaxed the perfect cell and seven of the defect's structures in HSE06, on the same lattice but without dispersion forces. The perfect cell's atoms hardly moved. The valence-band top and the gap of 2.75 eV are HSE06's by our DFT code for the crystal's own cell, whose atoms were relaxed likewise, but on a k-mesh and with its symmetry kept. That hardly changed the gap.", "A charge of +2 isn't counted, since in r²SCAN the last carrier at +2 lies on the host, and is repelled by the defect.", "At each structure's end our DFT code searched for a lower electronic state, with the net spin free. The atoms were held in that search, so it can miss a state that is lower only once they have moved. For the states that count it found none more than 0.03 eV lower.", "With r²SCAN+rVV10, VASP also relaxed the states that are stable or nearly so in a larger supercell, of 96 atoms whose images lie 15.8 Å apart, and corrected them likewise. That changed their energies by −0.03 eV at +2, −0.02 eV at +1, −0.03 eV at 0, −0.01 eV at −1, +0.03 eV at −2 and +0.14 eV at −3. HSE06 wasn't run in that cell, and its energies at those charges are given the same changes. Any other charge takes the change of the nearest one that was repeated.", "As the Fermi level rises through the gap, the defect's charge seems to go from +2 to +1, then 0, then −1, then −2. (+2/+1) isn't settled, and came out 0.10 eV above the valence-band top and 2.65 eV below the conduction-band bottom. (+1/0) lies 1.65 eV above the valence-band top and 1.10 eV below the conduction-band bottom. (0/−1) lies 2.05 eV above the valence-band top and 0.70 eV below the conduction-band bottom. (−1/−2) lies 2.73 eV above the valence-band top and 0.02 eV below the conduction-band bottom.", "Counting from the valence-band top, the study from r²SCAN+rVV10's energies, in the same gap, has (+2/+1) at 0.09 eV; (+1/0) at 1.66 eV; (0/−1) at 2.11 eV; (−1/−2) at 2.69 eV. Not all of that study's levels are settled.", "At a charge of +2, with one unpaired electron and 74% of the atoms' spin on four Te, it has 4 Te at 2.71 Å, where Mg had 4 Te at 2.79 Å. At a charge of +1, it has 4 Te at 2.80 Å, where Mg had 4 Te at 2.79 Å. At a charge of 0, with one unpaired electron and 59% of the atoms' spin on one As, it has 4 Te at 2.78 to 3.26 Å, where Mg had 4 Te at 2.79 Å, and lies 0.6 Å off the site. At a charge of −1, it has 3 Te at 2.80 to 2.83 Å and 2 Mg at 3.35 to 3.40 Å, where Mg had 4 Te at 2.79 Å (of which 1 Te is now 3.69 Å away), and lies 1.1 Å off the site. At a charge of −2, with one unpaired electron and 62% of the atoms' spin on one As, it has 2 Te at 2.65 to 3.17 Å and 2 Mg at 2.72 to 2.75 Å, where Mg had 4 Te at 2.79 Å (of which 2 Te are now 4.06 Å away), and lies 2.1 Å off the site, and one Te atom has moved 1.3 Å away from the defect's site.", "The defect's own relaxation in HSE06 gained 0.03 eV at +3, 0.01 eV at +2, 0.00 eV at +1, 0.00 eV at 0, 0.01 eV at −1, 0.01 eV at −2 and 0.01 eV at −3.", "At a charge of 0 the defect can capture a hole from the valence-band top, which frees 1.65 eV. The atoms then move, by 7.1 amu^½ Å in mass-weighted distance, and give 0.87 eV to phonons, so the emission peaks at 0.78 eV. Of that relaxation, 0.08 eV is the correction for the cell's size, mostly for the ions' polarisation beyond it. The motion and its forces are only those within the cell. By the forces that set off that motion, the phonons' mean energy is 16 meV, and so the Huang–Rhys factor is 54. That makes the band 0.28 eV wide at half its height in the cold, and 0.51 eV at 300 K. The two states' parabolas cross 0.18 eV up, which is the classical barrier to capture without light. Any error in HSE06's gap passes into these energies. Stiff modes rule the phonons' mean energy, so the Huang–Rhys factor is a lower bound. This hybrid's light, as it's calculated here, wasn't checked against measurement.", "That near the valence-band top, and at so high a charge, (+2/+1) may not lie in the gap at all, given the error of the correction for the cell's size. That near the conduction-band bottom, and at so high a charge, (−1/−2) may not lie in the gap at all, given the error of the correction for the cell's size.", "HSE06 often makes so wide a gap too narrow, by a few tenths of an eV or, in the widest, by over 2 eV, so levels may lie further from one edge or both than is given, and one just inside the true gap may be missed."], "on DD-RSH-CAM": ["Our DFT code then relaxed the perfect cell and seven of the defect's structures in DD-RSH-CAM, on the same lattice but without dispersion forces. The perfect cell's atoms moved by up to 0.01 Å, which gained 0.00 eV, and the defect's structures were given the same moves beforehand. The valence-band top and the gap of 3.36 eV are DD-RSH-CAM's by our DFT code for the crystal's own cell, whose atoms were relaxed likewise, but on a k-mesh and with its symmetry kept. That narrowed the gap by 0.01 eV. DD-RSH-CAM's share of exact exchange falls from 100% at short range to 18% at long range, which is the inverse of the crystal's electronic permittivity, and is half way between at 0.4 Å.", "A charge of +2 isn't counted, since in r²SCAN the last carrier at +2 lies on the host, and is repelled by the defect.", "At each structure's end our DFT code searched for a lower electronic state, with the net spin free. The atoms were held in that search, so it can miss a state that is lower only once they have moved. For the states that count it found none more than 0.03 eV lower.", "With r²SCAN+rVV10, VASP also relaxed the states that are stable or nearly so in a larger supercell, of 96 atoms whose images lie 15.8 Å apart, and corrected them likewise. That changed their energies by −0.03 eV at +2, −0.02 eV at +1, −0.03 eV at 0, −0.01 eV at −1, +0.03 eV at −2 and +0.14 eV at −3. DD-RSH-CAM wasn't run in that cell, and its energies at those charges are given the same changes. Any other charge takes the change of the nearest one that was repeated.", "As the Fermi level rises through the gap, the defect's charge seems to go from +2 to +1, then 0, then −1, then −2, then −3. (+2/+1) isn't settled, and came out 0.42 eV above the valence-band top and 2.93 eV below the conduction-band bottom. (+1/0) lies 1.92 eV above the valence-band top and 1.43 eV below the conduction-band bottom. (0/−1) lies 2.38 eV above the valence-band top and 0.98 eV below the conduction-band bottom. (−1/−2) lies 3.05 eV above the valence-band top and 0.30 eV below the conduction-band bottom. (−2/−3) lies 3.32 eV above the valence-band top and 0.04 eV below the conduction-band bottom.", "Counting from the valence-band top, the study from r²SCAN+rVV10's energies, in HSE06's gap of 2.8 eV, has (+2/+1) at 0.09 eV; (+1/0) at 1.66 eV; (0/−1) at 2.11 eV; (−1/−2) at 2.69 eV. That puts (+2/+1) 2.66 eV, (+1/0) 1.10 eV, (0/−1) 0.64 eV and (−1/−2) 0.06 eV below HSE06's conduction-band bottom. Not all of that study's levels are settled.", "At a charge of +2, with one unpaired electron and 75% of the atoms' spin on four Te, it has 4 Te at 2.70 Å, where Mg had 4 Te at 2.78 Å. At a charge of +1, it has 4 Te at 2.79 Å, where Mg had 4 Te at 2.78 Å. At a charge of 0, with one unpaired electron and 60% of the atoms' spin on one As, it has 4 Te at 2.78 to 3.27 Å, where Mg had 4 Te at 2.78 Å, and lies 0.6 Å off the site. At a charge of −1, it has 3 Te at 2.80 to 2.83 Å and 1 Mg at 3.35 Å, where Mg had 4 Te at 2.78 Å (of which 1 Te is now 3.70 Å away), and lies 1.1 Å off the site. At a charge of −2, with one unpaired electron and 64% of the atoms' spin on one As, it has 2 Te at 2.64 to 3.17 Å and 2 Mg at 2.72 to 2.75 Å, where Mg had 4 Te at 2.78 Å (of which 2 Te are now 4.07 Å away), and lies 2.1 Å off the site, and one Te atom has moved 1.3 Å away from the defect's site.", "The defect's own relaxation in DD-RSH-CAM gained 0.05 eV at +3, 0.01 eV at +2, 0.00 eV at +1, 0.01 eV at 0, 0.02 eV at −1, 0.01 eV at −2 and 0.01 eV at −3.", "At a charge of 0 the defect can capture a hole from the valence-band top, which frees 1.92 eV. The atoms then move, by 7.1 amu^½ Å in mass-weighted distance, and give 0.91 eV to phonons, so the emission peaks at 1.01 eV. Of that relaxation, 0.08 eV is the correction for the cell's size, mostly for the ions' polarisation beyond it. The motion and its forces are only those within the cell. By the forces that set off that motion, the phonons' mean energy is 16 meV, and so the Huang–Rhys factor is 55. That makes the band 0.29 eV wide at half its height in the cold, and 0.52 eV at 300 K. The two states' parabolas cross 0.28 eV up, which is the classical barrier to capture without light. Any error in DD-RSH-CAM's gap passes into these energies. Stiff modes rule the phonons' mean energy, so the Huang–Rhys factor is a lower bound. This hybrid's light, as it's calculated here, wasn't checked against measurement.", "That near the conduction-band bottom, and at so high a charge, (−2/−3) may not lie in the gap at all, given the error of the correction for the cell's size."]}, "run_times": ["HSE06 single point, with a search for lower states, in our DFT code, 2 runs (48 atoms): 160 to 254 s each on 8 vCPUs (AMD EPYC, Intel Xeon).", "HSE06 relaxation, with a search for lower states, in our DFT code, 8 runs (48 atoms): 78 to 1,241 s each on 8 vCPUs (AMD EPYC, Intel Xeon).", "HSE06 band edges of the host in our DFT code (8 atoms): 6 s on 16 vCPUs (AMD EPYC).", "HSE06 relaxation of the host's own cell in our DFT code (8 atoms): 12 s on 8 vCPUs (Intel Xeon).", "HSE06 band edges of the host in our DFT code (8 atoms): 13 s on 8 vCPUs (Intel Xeon).", "DD-RSH-CAM single point, with a search for lower states, in our DFT code, 2 runs (48 atoms): 157 to 216 s each on 8 vCPUs (AMD EPYC).", "DD-RSH-CAM relaxation, with a search for lower states, in our DFT code, 8 runs (48 atoms): 153 to 2,050 s each on 8 vCPUs (AMD EPYC, Intel Xeon).", "DD-RSH-CAM band edges of the host in our DFT code (8 atoms): 9 s on 16 vCPUs (AMD EPYC).", "DD-RSH-CAM relaxation of the host's own cell in our DFT code (8 atoms): 51 s on 8 vCPUs (Intel Xeon).", "DD-RSH-CAM band edges of the host in our DFT code (8 atoms): 52 s on 8 vCPUs (Intel Xeon).", "HSE06 single point of a reference in our DFT code, 2 runs (2 atoms): 17 to 28 s each on 8 vCPUs (AMD EPYC).", "r²SCAN+rVV10 single point, with a search for lower states, in our DFT code, 6 runs (48 atoms): 76 to 312 s each on 8 vCPUs (Intel Xeon).", "r²SCAN+rVV10 single point of a reference in our DFT code, 2 runs (2 atoms): 4 to 8 s each on 8 vCPUs (AMD EPYC, Intel Xeon).", "G₀W₀ of the host in our DFT code (8 atoms): 9 s on 16 vCPUs (AMD EPYC).", "G₀W₀ of a doped supercell in our DFT code, 2 runs (48 atoms): 162 to 633 s each on 16 vCPUs (Intel Xeon)."]}